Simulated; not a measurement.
{"formula": "SnNbF6", "space_group": "C2/m", "property": "orbital make-up of the electronic states", "method": {"name": "r²SCAN, with Löwdin's projections of the states", "program": "our DFT code", "known_error": "In our tests on 61 crystals, our DFT code and VASP agreed within 0.05 eV on a centre and 1 point on a share nine times in ten, but another choice of orbitals often changes a share by 10 to 60% of itself, and typically moves a centre by 0.1 eV, or by 0.3 for an early metal's d and 0.7 for a metal's p."}, "notes": ["Our DFT code projects the states on free atoms' orbitals, made orthogonal by Löwdin's method, and our own script averages over energy, so counts and shares are approximate.", "A shell's centre is the mean energy of the middle 80% of its filled states, over all its element's atoms, and its marks are the means around their 10% and 90% points. Its count includes its share of the bonds, so a formally empty shell has one too.", "What a shell has below the lowest energy that is counted, as in the 2s bands of N, O and F, is left out, so its count can be short.", "Energies are from the valence-band top, and states are counted down to −12 eV, or −17 for Sn 5s. A shell may have gaps between its marks, so its centre is a mean and needn't be a level. Weight in a distant band can pull a mark far out, and the centre too.", "The shares of the highest filled and the lowest empty state are means over any states that are degenerate with them. Those within 0.3 eV can differ, since a flatter band nearby can outweigh that state.", "The rest of the states lies in shells that aren't named, such as most elements' outer s, or in no orbital, as between the atoms. Most metals' empty p shells aren't projected on, so their neighbours' counts and shares take in part of that weight.", "These states are calculated without spin–orbit coupling, which would split Sn 5p.", "The remaining notes are on the crystal's structure and ground state.", "r²SCAN can choose the wrong magnetic order, or give one to a crystal that really has none."], "caution": "The crystal's structure or ground state is in some doubt; see the notes after the results.", "values": {"filled_shells": {"Sn 5s": {"electrons_per_atom": 1.9, "centre_eV": -5.54, "lower_mark_eV": -9.7, "upper_mark_eV": -3.0}, "Sn 5p": {"electrons_per_atom": 0.6, "centre_eV": -7.62, "lower_mark_eV": -8.7, "upper_mark_eV": -5.5}, "Nb 4d": {"electrons_per_atom": 2.5, "centre_eV": -5.62, "lower_mark_eV": -8.7, "upper_mark_eV": -0.1}, "F 2p": {"electrons_per_atom": 5.6, "centre_eV": -6.68, "lower_mark_eV": -8.3, "upper_mark_eV": -5.7}}, "shares_within_0.3_eV_of_the_valence_band_top_percent": {"Nb 4d": 74, "F 2p": 19, "Sn 5p": 2, "the rest": 5}, "shares_within_0.3_eV_of_the_conduction_band_bottom_percent": {"Nb 4d": 75, "F 2p": 17, "Sn 5p": 3, "the rest": 5}, "shares_of_the_highest_filled_state_percent": {"Nb 4d": 69, "F 2p": 22, "Sn 5s": 1, "the rest": 9}, "shares_of_the_lowest_empty_state_percent": {"Nb 4d": 72, "F 2p": 12, "Sn 5p": 11, "the rest": 5}, "other_spins_edge_below_the_valence_band_top_eV": 2.78, "other_spins_edge_above_the_conduction_band_bottom_eV": 0.45, "top_and_bottom_have_opposite_spins": false}, "structure": {"cell": {"a": 9.498, "b": 6.351, "c": 5.717, "beta": 120}, "sites": [["Sn", "2a", 0, 0, 0], ["Nb", "2d", 0, 0.5, 0.5], ["F", "4i", 0.2653, 0, 0.3929], ["F", "8j", 0.0587, 0.2723, 0.7701]], "relaxed_in": "r²SCAN", "starting_structure": "a calculated one from the Alexandria database"}, "ground_state": {"method": "r²SCAN", "program": "our DFT code", "energy_above_hull_meV_per_atom": 100, "magnetic_order": "ferromagnetic", "kind_of_order_is_decided_in_this_method": false}, "notes_on_the_results": {"notes": ["The remaining notes are on the crystal's structure and ground state.", "The magnetic order is undecided, since the lowest states are too close to rank with confidence.", "The gap depends on the order: in r²SCAN and on the same k-points, another state, with opposed spins and no net moment, has a gap that is 0.16 eV wider.", "Without a U, the gap in r²SCAN of a compound with moments on an open d shell can be several times too narrow."]}, "run_times": {"this_property": ["Our DFT code, r²SCAN single point with density of states (8 atoms, 6×6×6 k-mesh, 11×11×11 k-mesh for the density of states, spin-polarised): 32 s on 16 vCPUs (AMD EPYC)."]}}